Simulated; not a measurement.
{"formula": "Mg2Sn2AsP3", "space_group": "C2", "property": "second-order optical susceptibility", "method": {"name": "r²SCAN perturbation theory to third order, for the electrons at low frequency with the ions held, on the structure from r²SCAN+rVV10", "program": "The DFT code, with our own scripts for the figures over directions", "known_error": "In our tests on 17 crystals with gaps over 1.5 eV in r²SCAN, a main entry was typically 15% from the one measured with infrared light and at worst 3 times it, in NaNO₂, and small entries were far rougher."}, "notes": ["The response has local fields but no excitons, and keeps r²SCAN's own gap, which is about 1.6 eV on its k-mesh, though a mesh can miss the band edges.", "d is half of χ⁽²⁾, in Voigt's notation with x along a, y along b and z normal to both. Symmetry, and Kleinman's at low frequency, gives the entries that aren't listed, and all change sign in the inverted crystal.", "A powder's d is Kurtz and Perry's root mean square over orientations, which ignores phase matching. The largest d is a size, without its sign.", "A direction in square brackets is a lattice vector's.", "The values leave out spin–orbit coupling.", "The remaining notes are on the crystal's structure and ground state.", "The gap in r²SCAN+rVV10 is typically 20 to 30% too narrow, by our tests."], "structure": {"cell": {"a": 12.981, "b": 5.911, "c": 5.949, "beta": 117.08}, "sites": [["Mg", "4c", 0.129, 0, 0.871], ["Sn", "4c", 0.1257, 0.4899, 0.3791], ["As", "2a", 0, 0.7481, 0], ["P", "2b", 0, 0.2456, 0.5], ["P", "4c", 0.2496, 0.2421, 0.2555]], "relaxed_in": "r²SCAN+rVV10", "starting_structure": "a calculated one from the Open Quantum Materials Database"}, "values": {"powder_d_pm_per_V": 53.7, "largest_d_with_pump_and_harmonic_polarised_alike_pm_per_V": 73.9, "light_polarised_for_that_d": "along [1 2 −1]", "d_pm_per_V": {"d16": -49.6, "d23": 48.2, "d14": 40.6, "d22": 1.78}, "refractive_indices_for_light_polarised": {"along c": 2.87, "along b": 2.874, "at θ = 64° from z and φ = 0° from x": 2.976}, "miller_ratio_pm_per_V": 0.13}, "ground_state": {"method": "r²SCAN+rVV10", "program": "dft", "energy_above_hull_meV_per_atom": 2, "magnetic_order": "none"}, "notes_on_the_results": {"notes": ["Miller's ratio is the powder's d over the cube of the mean linear susceptibility. The run bounds its own numerical error at 0.07 pm/V in an entry of d."]}, "run_times": {"this_property": ["r²SCAN DFPT Raman tensors and χ⁽²⁾ with their ground state (8 atoms, 4×4×4 k-mesh, 7×7×7 k-mesh for the density and further k-points of its own for the field's response): 6.0 min on 16 vCPUs (AMD EPYC)."]}}